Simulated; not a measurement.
{"formula": "CsRb2CdH5", "space_group": "I4/mcm", "property": "refractive index and optical absorption", "method": {"name": "r²SCAN by independent particles, moved to HSE06's gap, without excitons, local fields, phonons or spin–orbit coupling", "program": "dft", "known_error": "In our tests on 54 crystals with direct gaps over 1.2 eV, it missed the refractive index measured below the gap by 3% on average, while Abbe numbers were about a quarter too high, and absorption near the edge was often only half the measured."}, "notes": ["The onsets share the error of HSE06's gap. In our tests on 150 semiconductors to which it gave 1 to 4 eV, HSE06 missed the measured gap by 0.3 eV on average, and was up to about 1 eV too narrow in ionic ones.", "The remaining notes are on the crystal's structure and ground state.", "The gap in r²SCAN is typically 20 to 30% too narrow, by our tests."], "structure": {"cell": {"a": 8.079, "c": 12.334}, "sites": [["Cs", "4a", 0, 0, 0.25], ["Rb", "8h", 0.1804, 0.6804, 0], ["Cd", "4b", 0, 0.5, 0.25], ["H", "4c", 0, 0, 0], ["H", "16l", 0.1269, 0.6269, 0.3413]], "relaxed_in": "r²SCAN", "starting_structure": "a calculated one from the Alexandria database"}, "values": {"refractive_index_at_long_wavelengths": 1.72, "electronic_permittivity": 2.96, "refractive_index_at_589_nm": 1.77, "refractive_index_at_589_nm_by_polarisation": {"across c": 1.76, "along c": 1.78}, "birefringence_at_long_wavelengths": 0.025, "birefringence_at_589_nm": 0.028, "abbe_number": 21, "onset_of_direct_absorption_at_1_per_μm_eV": 3.93, "onset_above_band_gap_eV": 0.14, "onset_of_direct_absorption_at_10_per_μm_eV": 5.01, "direct_absorption_at_589_nm_per_μm": 0, "efficiency_of_an_ideal_solar_cell_0.5_μm_thick_by_direct_absorption_percent": 0.1}, "ground_state": {"method": "r²SCAN", "program": "dft", "energy_above_hull_meV_per_atom": 0, "magnetic_order": "none"}, "notes_on_the_results": {"notes": ["Every transition is moved up by 0.59 eV, which makes the least direct gap 3.78 eV, as in HSE06. That is also its band gap.", "The transition across r²SCAN's least direct gap, at Γ, is forbidden or nearly so: its Kane energy 2|p|²/m is under 0.01 eV. The first transition at that point whose mean Kane energy is 1 eV or more lies 0.86 eV higher.", "Some polarisation reaches 1 per μm at 3.91 eV, and at 4.65 eV all of them do, a spread of 0.74 eV. By axis, it is first reached at 3.91 eV across c and 4.65 eV along c.", "Up to 11 eV, the mean ε₂, smoothed by 0.1 eV, has a peak of 4.7 at 6.4 eV."]}, "run_times": {"this_property": ["HSE06 single point with band energies (18 atoms, 16 k-points, bands at 1 k-point): 14 s on 16 vCPUs (Intel Xeon).", "r²SCAN single point with independent-particle optics (18 atoms, 75 k-points, 128 bands, k·p interpolation between the k-points): 61 s on 4 vCPUs (Intel Xeon).", "r²SCAN single point with independent-particle optics (18 atoms, 75 k-points, 1 k-point for the optics, 35 empty bands): 26 s on 4 vCPUs (Intel Xeon).", "Together these used 9.5 vCPU-minutes."]}}